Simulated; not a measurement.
{"material": "MgCu₂ on 4H-SiC(0001)", "family": "contacts to silicon carbide", "design": {"semiconductor": "4H-SiC", "face": "(0001)", "contact": "MgCu2"}, "name": "MgCu₂ on 4H-SiC(0001)", "semiconductor": "4H-SiC", "semiconductor_face": "(0001)", "contact": "MgCu2", "contact_structure": "relaxed from COD 1524810", "contact_space_group": "Fd-3m", "spin": "none, so any magnetic order is left out", "terminating_element": null, "segregated_element": null, "method": "Periodic cells of alternating semiconductor and contact, each with two interfaces and its own orientation of the contact, which takes the strain. The learned potential PET-MAD chose each cell's endings and arrangement. Our DFT code then relaxed all but the semiconductor's middle in r²SCAN (PAW, 480 eV). A barrier joins r²SCAN's Fermi level to the bulk's HSE06 band edges through the electrostatic potential in that middle, with spin–orbit coupling in the valence edge. It is the named face's, and the interface energy is the mean of that face's and the opposite one's. The interface energy is against the bulk semiconductor and the strained contact, whose strain energy is the learned potential's, at the chemical potentials given, which are in the middle of any range that is left free, and against the pure element for any added atoms. That with no reservoir has each cell at the potentials that favour it least, of those that the two crystals allow. A relaxation has settled once its forces are under 0.12 eV/Å and the next step promises under 0.03 eV, or once they are under 0.35 eV/Å and two steps have gained under 0.03 eV.", "check_against_measurements": {"summary": "This method failed its comparison with measurements on such contacts. Against 8 published barriers of cleanly laid or reacted contacts on bare 6H-SiC, it was 0.39 eV off (root mean square), and 0.18 eV too high on average. Seven more, on oxygen-covered 3C-SiC, were 0.71 eV too low. Over all 15, the difference between two contacts was 0.51 eV off, which is worse than the 0.41 eV of predicting none, and had the right sign in only 12 of 23 pairs that differ by 0.2 eV or more. Most compounds, and interface energies, are unchecked. The calculated gaps are 0.11 to 0.14 eV under the measured ones in Hara's thesis (Kyoto University). So these values are this method's, and aren't known to be a real contact's.", "properties": {}}, "notes": ["with one cell, the barrier is that of the arrangement found, and another search could give a different one", "on this polar face the barrier is rough, as the potential's slope in the semiconductor's middle is followed in a straight line to the face", "every interface is clean and at 0 K; the search lets the outer 3 to 4 Å of each crystal mix, which for a reactive metal can take up most or all of the contact, as that may be only 11 Å thick", "the search is short and can miss the lowest arrangement, and the barriers have no image lowering or band bending", "the k-mesh is shifted to leave out the zone's centre, so states at a band's very edge aren't sampled; a negative barrier means that the Fermi level lies in the band, and its size is rough", "VASP supplied the band edges' small steps from the k-mesh to the true extrema, and the spin–orbit shift", "the search could add or remove outer atoms, so the element that meets the contact needn't be the one that usually ends this face"], "electron_barrier_eV": 1.68, "hole_barrier_eV": 1.46, "hse06_band_gap_eV": 3.14, "interface_energy_J_per_m2": 1.57, "interface_energy_with_no_reservoir_J_per_m2": 1.73, "values_are": "means over the cells", "cells_without_a_result": 0, "barrier_standard_error_eV": 0.27, "barrier_standard_error_is": "from the 0.27 eV by which such a contact's cells usually scatter", "chemical_potentials_against_the_elements_eV": {"Si": -0.36, "C": -0.36, "Mg": -0.19, "Cu": -0.1}, "cells": [{"contact_face": "(111)", "contact_strains_percent": [-4.5, -4.5], "area_angstrom2": 57.4, "formula": "C63Cu38Mg23Si64", "electron_barrier_eV": 1.68, "hole_barrier_eV": 1.46, "interface_energy_J_per_m2": 1.57, "rough_electron_barrier_at_the_opposite_face_eV": 1.55, "k_mesh": [4, 4, 1], "largest_force_eV_per_angstrom": 0.049, "relaxation_settled": true, "thickest_mixed_layer_angstrom": 0.3, "contact_atoms": 61, "contact_atoms_over_3.6_angstrom_from_the_semiconductors": 42, "structure_from_the_learned_potential": {"lattice_angstrom": [[-1.538, 7.991, 0.0], [-6.152, -5.327, 0.0], [2.614, -0.92, 37.364]], "species": ["Cu", "Cu", "Cu", "Cu", "Cu", "Cu", "Cu", "Cu", "Cu", "Mg", "Mg", "Cu", "Mg", "Cu", "Mg", "Mg", "Mg", "C", "C", "C", "C", "C", "C", "C", "Si", "Si", "Si", "Si", "Si", "Si", "Si", "C", "C", "C", "C", "C", "C", "C", "Si", "Si", "Si", "Si", "Si", "Si", "Si", "C", "C", "C", "C", "C", "C", "C", "Si", "Si", "Si", "Si", "Si", "Si", "Si", "C", "C", "C", "C", "C", "C", "C", "Si", "Si", "Si", "Si", "Si", "Si", "Si", "C", "C", "C", "C", "C", "C", "C", "Si", "Si", "Si", "Si", "Si", "Si", "Si", "C", "C", "C", "C", "C", "C", "C", "Si", "Si", "Si", "Si", "Si", "Si", "Si", "C", "C", "C", "C", "C", "C", "C", "Si", "Si", "Si", "Si", "Si", "Si", "Si", "C", "C", "C", "C", "C", "C", "C", "Si", "Si", "Si", "Si", "Si", "Si", "Si", "C", "C", "C", "C", "C", "C", "C", "Si", "Si", "Si", "Si", "Si", "Si", "Si", "Mg", "Mg", "Cu", "Cu", "Cu", "Si", "Mg", "Mg", "Mg", "Cu", "Cu", "Cu", "Cu", "Cu", "Cu", "Cu", "Cu", "Cu", "Mg", "Mg", "Mg", "Cu", "Cu", "Cu", "Mg", "Mg", "Mg", "Cu", "Cu", "Cu", "Cu", "Cu", "Cu", "Cu", "Cu", "Cu", "Mg", "Mg", "Mg", "Cu", "Cu", "Cu", "Mg", "Mg", "Mg"], "cartesian_positions_angstrom": [[-4.956, -3.931, -14.366], [-6.471, -2.217, -14.393], [-4.202, 4.51, -14.247], [-1.048, 0.956, -14.38], [-1.841, 4.863, -14.258], [-3.339, 0.576, -14.137], [-5.03, 2.234, -14.129], [-1.769, -1.265, -14.228], [-5.608, -0.059, -14.113], [-2.974, 2.876, -12.562], [-3.674, -1.439, -12.427], [-3.115, 5.312, -12.27], [-7.157, 1.217, -12.379], [-4.613, 0.944, -11.932], [-5.906, 3.688, -11.951], [-1.516, 0.626, -11.939], [-6.369, -1.68, -11.935], [-1.556, 2.636, -10.47], [-7.663, 2.653, -10.461], [-4.626, -2.636, -10.468], [-3.079, -0.003, -10.413], [-6.155, -0.001, -10.41], [-4.621, 2.659, -10.4], [-3.076, 5.327, -10.336], [-3.091, 1.78, -9.773], [-4.607, -0.878, -9.761], [-4.6, 4.455, -9.767], [-1.532, -0.911, -9.761], [-1.563, 4.436, -9.766], [-6.151, -3.556, -9.784], [-6.149, 1.761, -9.754], [-3.075, 1.777, -7.881], [-4.612, -0.893, -7.876], [-6.152, -3.554, -7.894], [-4.625, 4.438, -7.877], [-1.534, -0.881, -7.874], [-1.534, 4.427, -7.876], [-6.158, 1.772, -7.87], [-6.149, -1.78, -7.246], [-4.613, 0.886, -7.244], [-3.074, -1.776, -7.243], [-1.539, 0.89, -7.246], [-3.08, 3.549, -7.245], [-1.539, 6.208, -7.242], [-6.155, 3.548, -7.244], [-1.537, 0.889, -5.351], [-3.078, 3.552, -5.35], [-6.15, -1.779, -5.351], [-1.538, 6.212, -5.349], [-3.074, -1.775, -5.35], [-4.614, 0.887, -5.35], [-6.154, 3.551, -5.35], [-6.152, -3.553, -4.724], [-1.538, 4.436, -4.725], [-4.613, -0.889, -4.726], [-6.152, 1.774, -4.725], [-1.537, -0.888, -4.725], [-3.076, 1.775, -4.725], [-4.615, 4.439, -4.725], [-6.152, -3.552, -2.836], [-1.538, 4.44, -2.836], [-4.614, -0.888, -2.836], [-6.152, 1.776, -2.836], [-1.538, -0.888, -2.836], [-3.076, 1.776, -2.836], [-4.614, 4.44, -2.836], [-4.614, -2.664, -2.205], [-6.152, 0.0, -2.205], [-3.076, 0.0, -2.205], [-4.614, 2.664, -2.205], [0.0, 0.0, -2.205], [-1.538, 2.664, -2.205], [-3.076, 5.327, -2.205], [-4.614, -2.664, -0.312], [-6.152, 0.0, -0.312], [-3.076, 0.0, -0.312], [-4.614, 2.664, -0.312], [0.0, 0.0, -0.312], [-1.538, 2.664, -0.312], [-3.076, 5.327, -0.312], [-6.152, -3.552, 0.312], [-1.538, 4.44, 0.312], [-4.614, -0.888, 0.312], [-6.152, 1.776, 0.312], [-1.538, -0.888, 0.312], [-3.076, 1.776, 0.312], [-4.614, 4.44, 0.312], [-6.152, -3.552, 2.199], [-1.538, 4.44, 2.199], [-4.614, -0.888, 2.199], [-6.152, 1.776, 2.199], [-1.538, -0.888, 2.199], [-3.076, 1.776, 2.199], [-4.614, 4.44, 2.199], [-1.538, 0.888, 2.83], [-3.076, 3.552, 2.83], [-6.152, -1.776, 2.83], [-1.538, 6.215, 2.83], [-3.076, -1.776, 2.83], [-4.614, 0.888, 2.83], [-6.152, 3.552, 2.83], [-1.534, 0.884, 4.729], [-3.076, 3.553, 4.727], [-6.156, -1.774, 4.729], [-1.538, 6.215, 4.727], [-3.073, -1.775, 4.727], [-4.613, 0.888, 4.723], [-6.148, 3.556, 4.729], [-6.15, -3.551, 5.35], [-1.543, 4.442, 5.357], [-4.615, -0.889, 5.342], [-6.151, 1.779, 5.342], [-1.535, -0.893, 5.358], [-3.073, 1.775, 5.342], [-4.609, 4.444, 5.357], [-6.149, 1.784, 7.227], [-3.071, 1.774, 7.227], [-4.619, -0.887, 7.227], [-6.152, -3.549, 7.244], [-4.606, 4.45, 7.258], [-1.547, 4.444, 7.258], [-1.535, -0.895, 7.259], [-3.082, -0.002, 7.854], [-6.152, 0.01, 7.853], [-4.606, 2.664, 7.853], [-7.684, 2.665, 7.871], [-4.615, -2.657, 7.87], [-1.541, 2.662, 7.872], [-3.075, 5.329, 7.925], [-6.151, 0.018, 9.733], [-3.093, -0.006, 9.734], [-4.6, 2.656, 9.735], [-1.54, 2.659, 9.774], [-7.681, 2.67, 9.773], [-4.622, -2.658, 9.773], [-3.077, 5.33, 9.881], [-6.14, 1.797, 10.4], [-4.639, -0.887, 10.4], [-3.064, 1.756, 10.403], [-6.153, -3.55, 10.404], [-1.472, 4.419, 10.447], [-1.551, -0.817, 10.446], [-4.666, 4.397, 10.446], [-3.074, 5.328, 12.493], [-4.616, 0.893, 12.555], [-6.729, -1.035, 12.694], [-1.892, 0.014, 12.69], [-5.213, 3.691, 12.697], [-6.149, -3.548, 12.796], [-4.133, -1.756, 13.312], [-2.555, 2.626, 13.314], [-7.146, 1.801, 13.315], [-1.032, 0.886, 14.848], [-1.783, 4.904, 14.859], [-6.405, -2.206, 14.85], [-4.857, 2.233, 14.85], [-1.812, -1.331, 14.859], [-3.327, 0.433, 14.847], [-5.651, 0.008, 14.85], [-4.859, -3.998, 14.847], [-4.087, 4.427, 14.864], [-7.178, 1.784, 16.379], [-2.554, 2.665, 16.38], [-4.103, -1.776, 16.378], [-4.613, 0.895, 16.919], [-6.148, -3.547, 16.921], [-3.073, 5.329, 16.929], [-2.045, 0.005, 17.452], [-5.126, 3.555, 17.452], [-6.66, -0.888, 17.458], [-4.354, -0.435, 18.974], [-5.894, -4.879, 18.988], [-2.814, 3.997, 18.994], [-5.895, 1.336, 18.989], [-1.276, 2.223, 18.985], [-2.814, -2.213, 18.983], [-3.585, 1.779, 18.985], [-5.122, -2.655, 18.991], [-2.049, 6.218, 18.981], [-2.049, 0.001, 20.515], [-5.12, 3.555, 20.476], [-6.66, -0.879, 20.518], [-7.21, 1.769, 21.049], [-2.542, 2.638, 21.051], [-4.08, -1.728, 21.041], [-4.595, 0.863, 21.672], [-6.183, -3.543, 21.626], [-3.049, 5.357, 21.666]]}, "structure_relaxed_in_r2scan": {"lattice_angstrom": [[-1.538, 7.991, 0.0], [-6.152, -5.327, 0.0], [2.634, -0.939, 37.435]], "species": ["Cu", "Cu", "Cu", "Cu", "Cu", "Cu", "Cu", "Cu", "Cu", "Mg", "Mg", "Cu", "Mg", "Cu", "Mg", "Mg", "Mg", "C", "C", "C", "C", "C", "C", "C", "Si", "Si", "Si", "Si", "Si", "Si", "Si", "C", "C", "C", "C", "C", "C", "C", "Si", "Si", "Si", "Si", "Si", "Si", "Si", "C", "C", "C", "C", "C", "C", "C", "Si", "Si", "Si", "Si", "Si", "Si", "Si", "C", "C", "C", "C", "C", "C", "C", "Si", "Si", "Si", "Si", "Si", "Si", "Si", "C", "C", "C", "C", "C", "C", "C", "Si", "Si", "Si", "Si", "Si", "Si", "Si", "C", "C", "C", "C", "C", "C", "C", "Si", "Si", "Si", "Si", "Si", "Si", "Si", "C", "C", "C", "C", "C", "C", "C", "Si", "Si", "Si", "Si", "Si", "Si", "Si", "C", "C", "C", "C", "C", "C", "C", "Si", "Si", "Si", "Si", "Si", "Si", "Si", "C", "C", "C", "C", "C", "C", "C", "Si", "Si", "Si", "Si", "Si", "Si", "Si", "Mg", "Mg", "Cu", "Cu", "Cu", "Si", "Mg", "Mg", "Mg", "Cu", "Cu", "Cu", "Cu", "Cu", "Cu", "Cu", "Cu", "Cu", "Mg", "Mg", "Mg", "Cu", "Cu", "Cu", "Mg", "Mg", "Mg", "Cu", "Cu", "Cu", "Cu", "Cu", "Cu", "Cu", "Cu", "Cu", "Mg", "Mg", "Mg", "Cu", "Cu", "Cu", "Mg", "Mg", "Mg"], "cartesian_positions_angstrom": [[-4.953, -3.936, -14.376], [-6.464, -2.215, -14.407], [-4.191, 4.507, -14.282], [-1.053, 0.959, -14.386], [-1.832, 4.876, -14.282], [-3.338, 0.578, -14.156], [-5.026, 2.233, -14.145], [-1.775, -1.269, -14.27], [-5.599, -0.056, -14.134], [-2.959, 2.874, -12.572], [-3.679, -1.438, -12.439], [-3.106, 5.317, -12.279], [-7.146, 1.245, -12.401], [-4.607, 0.956, -11.947], [-5.883, 3.702, -11.955], [-1.514, 0.621, -11.933], [-6.378, -1.669, -11.936], [-1.553, 2.641, -10.459], [-7.667, 2.654, -10.45], [-4.624, -2.641, -10.457], [-3.084, 0.002, -10.406], [-6.148, -0.001, -10.398], [-4.623, 2.649, -10.392], [-3.076, 5.324, -10.332], [-3.088, 1.782, -9.766], [-4.607, -0.881, -9.758], [-4.598, 4.454, -9.765], [-1.533, -0.916, -9.761], [-1.564, 4.44, -9.764], [-6.151, -3.556, -9.781], [-6.154, 1.759, -9.75], [-3.075, 1.777, -7.873], [-4.612, -0.894, -7.87], [-6.152, -3.555, -7.886], [-4.625, 4.435, -7.871], [-1.537, -0.883, -7.869], [-1.535, 4.429, -7.87], [-6.16, 1.772, -7.864], [-6.15, -1.78, -7.244], [-4.614, 0.886, -7.243], [-3.076, -1.778, -7.242], [-1.54, 0.89, -7.244], [-3.08, 3.548, -7.243], [-1.54, 6.209, -7.241], [-6.157, 3.548, -7.241], [-1.538, 0.888, -5.348], [-3.078, 3.55, -5.348], [-6.152, -1.779, -5.348], [-1.54, 6.212, -5.346], [-3.076, -1.777, -5.348], [-4.614, 0.886, -5.349], [-6.155, 3.55, -5.347], [-6.152, -3.553, -4.723], [-1.539, 4.437, -4.724], [-4.614, -0.889, -4.725], [-6.152, 1.774, -4.725], [-1.538, -0.889, -4.724], [-3.077, 1.774, -4.725], [-4.615, 4.438, -4.724], [-6.152, -3.552, -2.836], [-1.538, 4.44, -2.836], [-4.614, -0.888, -2.836], [-6.152, 1.776, -2.836], [-1.538, -0.888, -2.836], [-3.076, 1.776, -2.836], [-4.614, 4.44, -2.836], [-4.614, -2.664, -2.205], [-6.152, 0.0, -2.205], [-3.076, 0.0, -2.205], [-4.614, 2.664, -2.205], [0.0, 0.0, -2.205], [-1.538, 2.664, -2.205], [-3.076, 5.327, -2.205], [-4.614, -2.664, -0.312], [-6.152, 0.0, -0.312], [-3.076, 0.0, -0.312], [-4.614, 2.664, -0.312], [0.0, 0.0, -0.312], [-1.538, 2.664, -0.312], [-3.076, 5.327, -0.312], [-6.152, -3.552, 0.312], [-1.538, 4.44, 0.312], [-4.614, -0.888, 0.312], [-6.152, 1.776, 0.312], [-1.538, -0.888, 0.312], [-3.076, 1.776, 0.312], [-4.614, 4.44, 0.312], [-6.152, -3.552, 2.199], [-1.538, 4.44, 2.199], [-4.614, -0.888, 2.199], [-6.152, 1.776, 2.199], [-1.538, -0.888, 2.199], [-3.076, 1.776, 2.199], [-4.614, 4.44, 2.199], [-1.538, 0.888, 2.83], [-3.076, 3.552, 2.83], [-6.152, -1.776, 2.83], [-1.538, 6.215, 2.83], [-3.076, -1.776, 2.83], [-4.614, 0.888, 2.83], [-6.152, 3.552, 2.83], [-1.535, 0.885, 4.724], [-3.076, 3.554, 4.723], [-6.156, -1.774, 4.724], [-1.537, 6.216, 4.723], [-3.075, -1.774, 4.723], [-4.613, 0.889, 4.718], [-6.149, 3.556, 4.724], [-6.151, -3.55, 5.35], [-1.543, 4.442, 5.356], [-4.615, -0.887, 5.342], [-6.15, 1.779, 5.342], [-1.535, -0.892, 5.355], [-3.073, 1.776, 5.341], [-4.61, 4.445, 5.355], [-6.15, 1.781, 7.222], [-3.071, 1.776, 7.22], [-4.616, -0.888, 7.222], [-6.151, -3.551, 7.239], [-4.609, 4.449, 7.251], [-1.544, 4.442, 7.251], [-1.533, -0.894, 7.25], [-3.081, -0.0, 7.85], [-6.148, 0.009, 7.853], [-4.606, 2.661, 7.848], [-7.683, 2.664, 7.871], [-4.616, -2.657, 7.871], [-1.54, 2.661, 7.871], [-3.074, 5.329, 7.916], [-6.144, 0.021, 9.735], [-3.092, -0.003, 9.73], [-4.6, 2.654, 9.728], [-1.536, 2.658, 9.77], [-7.683, 2.672, 9.77], [-4.624, -2.66, 9.771], [-3.074, 5.33, 9.87], [-6.144, 1.802, 10.411], [-4.631, -0.89, 10.415], [-3.064, 1.762, 10.408], [-6.155, -3.552, 10.398], [-1.472, 4.423, 10.442], [-1.553, -0.819, 10.439], [-4.663, 4.397, 10.435], [-3.082, 5.334, 12.464], [-4.633, 0.89, 12.555], [-6.751, -1.01, 12.668], [-1.913, -0.002, 12.66], [-5.22, 3.681, 12.65], [-6.151, -3.533, 12.787], [-4.152, -1.746, 13.291], [-2.56, 2.613, 13.286], [-7.153, 1.811, 13.289], [-1.041, 0.878, 14.838], [-1.788, 4.909, 14.846], [-6.416, -2.199, 14.84], [-4.858, 2.237, 14.886], [-1.823, -1.328, 14.857], [-3.333, 0.427, 14.856], [-5.666, 0.011, 14.874], [-4.862, -3.996, 14.836], [-4.097, 4.426, 14.849], [-7.19, 1.796, 16.363], [-2.551, 2.663, 16.367], [-4.115, -1.782, 16.361], [-4.626, 0.888, 16.93], [-6.154, -3.537, 16.911], [-3.084, 5.331, 16.923], [-2.044, 0.013, 17.461], [-5.132, 3.553, 17.474], [-6.66, -0.891, 17.468], [-4.345, -0.439, 18.993], [-5.896, -4.88, 19.002], [-2.808, 3.997, 19.01], [-5.893, 1.333, 19.0], [-1.269, 2.221, 19.002], [-2.808, -2.223, 19.005], [-3.582, 1.774, 18.997], [-5.117, -2.661, 19.005], [-2.048, 6.219, 18.996], [-2.041, -0.002, 20.531], [-5.109, 3.55, 20.505], [-6.647, -0.887, 20.53], [-7.188, 1.766, 21.076], [-2.529, 2.639, 21.077], [-4.068, -1.741, 21.067], [-4.575, 0.857, 21.711], [-6.171, -3.55, 21.662], [-3.038, 5.347, 21.704]]}}], "notes_on_the_results": {"notes": ["the search could add or remove atoms at the chemical potentials given, as if from a reservoir, and the interface energy includes what that gained; had the two crystals been their only source, with pure elements left over, the same cells would give 1.73 J/m², or less if those elements reacted in turn"]}, "run_times": ["structure search with the learned potential PET-MAD, 2 runs (188 to 243 atoms): 1,282 to 1,541 s each on 16 vCPUs (AMD EPYC).", "r²SCAN relaxation in our DFT code (188 atoms): 165 s on 16 vCPUs (Intel Xeon).", "r²SCAN single point in our DFT code (188 atoms): 1,290 s on 16 vCPUs (Intel Xeon)."]}